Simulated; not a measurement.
{"formula": "Ba2ErCu4O8", "space_group": "Cmmm", "property": "plasma frequency and Fermi velocity", "method": {"name": "r²SCAN", "program": "Our DFT code and BoltzTraP2 26.3.1", "known_error": "In our tests on 28 metals, its plasma frequencies missed the measured ones by 13% in the median and were mostly too high, most of all in the magnets Fe and FeSn, at 1.7 and 2.6 times the measured."}, "notes": ["BoltzTraP2 interpolated the bands from 1138 irreducible k-points. The sums over the Fermi surface are at 300 K, without spin–orbit coupling. The plasma frequency is Drude's, unscreened. All electrons are taken to have one mean free path λ, which isn't calculated. Correlations that make electrons heavier are left out.", "These are the figures of the magnetic order that is given, and can change much with that order.", "The remaining notes are on the crystal's structure and ground state.", "Er is calculated as trivalent, with its 4f electrons held in the core, so their moment and levels are left out. Its PAW file is pslibrary's, regenerated with an added f projector that was set by agreement with VASP.", "Without a U, r²SCAN can turn an insulating oxide or halide with moments into a metal.", "r²SCAN can give a metal moments that are too large, or that the real one lacks, and can choose the wrong order."], "caution": "Some of these results are doubtful; see the notes after them.", "structure": {"cell": {"a": 3.845, "b": 27.068, "c": 3.841}, "sites": [["Ba", "4i", 0, 0.1348, 0], ["Er", "2a", 0, 0, 0], ["Cu", "4j", 0, 0.2873, 0.5], ["Cu", "4j", 0, 0.44, 0.5], ["O", "4i", 0, 0.4483, 0], ["O", "4j", 0, 0.0515, 0.5], ["O", "4j", 0, 0.2181, 0.5], ["O", "4j", 0, 0.3545, 0.5]], "relaxed_in": "r²SCAN", "starting_structure": "a calculated one from the Materials Project"}, "values": {"plasma_frequency_eV": 2.41, "rms_fermi_velocity_1e5_m_per_s": 4.48, "resistivity_times_mean_free_path_1e-16_ohm_m2": 39.4, "lowest_plasma_frequency_eV": 0.54, "highest_plasma_frequency_eV": 3.98, "resistivity_times_mean_free_path_along_best_axis_1e-16_ohm_m2": 14.9, "resistivity_times_mean_free_path_along_worst_axis_1e-16_ohm_m2": 696}, "ground_state": {"method": "r²SCAN", "program": "our DFT code", "energy_above_hull_meV_per_atom": 0, "magnetic_order_without_4f_moments": "antiferromagnetic"}, "notes_on_the_results": {"notes": ["The plasma frequency is 3.98 eV along a, 1.12 along c and 0.54 along b, with a root mean square of 2.41. On their own k-mesh, these sums have 0.15 states per eV and atom at the Fermi level.", "The resistivity times λ is 14.9 × 10⁻¹⁶ Ω m² along a, 129 along c and 696 along b, with a harmonic mean of 39.4.", "Its free electrons move almost only along one direction. Such a metal often opens a gap by a Peierls distortion, which needs a larger cell or less symmetry than the relaxation allows."]}, "run_times": {"this_property": ["Our DFT code, r²SCAN single point with band energies, 14 runs (30 atoms, 242 k-points, spin-polarised): from 80 s (bands at 59 k-points) to 3.2 min (bands at 160 k-points) on 16 vCPUs (AMD EPYC), summing to 32 min.", "BoltzTraP2, band interpolation and Boltzmann transport, 4 runs (30 atoms, 10 bands): from 2 s (59 irreducible k-points) to 7 s (1,138 irreducible k-points) on 4 vCPUs (AMD EPYC), summing to 15 s.", "Together these used 8.6 vCPU-hours."]}}